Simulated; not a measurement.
{"formula": "SrRu4Sn6", "space_group": "I-42m", "property": "optical response and colour of a metal", "method": {"name": "r²SCAN", "program": "dft", "known_error": "In our tests on 21 metals, its reflectance near 633 nm missed the measured one by 4 percentage points in the median, but by 19 to 28 in copper, TiN and AuAl₂, and in an earlier test by 38 in VN."}, "notes": ["The spectrum is that of independent particles, without local fields or spin–orbit coupling. The free electrons' damping isn't calculated, but taken as 0.1 eV. The transitions between bands are smeared by 0.1 eV, and their lifetimes, which would smooth peaks and dips, are left out.", "A reflectance is a flat surface's at normal incidence, and the colour is that of its mirror reflection in daylight. They and ε are means over polarisations. The film is free-standing and has that mean ε, and the sunlight is AM1.5G. The sphere is far smaller than the wavelength, and a value for a range is a mean over photon energy. The dip is the lowest clear local minimum from 390 to 750 nm, and its place is only rough.", "The lowest plasmon is taken as the first energy at which ε₁ rises through zero with an ε₂ under 2, or under 5 if that zero is sharp. The strongest peak of energy loss can lie far higher. Over 8 eV ε₁ often grazes zero, so the plasmon can be many eV wide, and another zero could have counted. Its energy hasn't been tested against measurement."], "values": {"unscreened_plasma_energy_of_free_electrons_eV": 1.17, "least_unscreened_plasma_energy_over_polarisations_eV": 1.03, "polarisation_of_plasmon_and_onset": "along c", "lowest_plasmon_eV": 14.4, "interband_onset_eV": null, "reflectance_percent": {"450 nm": 50, "550 nm": 45, "633 nm": 43, "650 nm": 42}, "permittivity_at_633_nm": {"ε1": 14, "ε2": 13}, "dip_in_reflectance": {"wavelength_nm": 700, "reflectance_percent": 40}, "interband_ε2": {"0.5 eV": 46, "0.75 eV": 14, "1 eV": 11, "1.25 eV": 15, "1.5 eV": 20, "2 eV": 14, "3 eV": 19, "5 eV": 9.9}, "colour_CIELAB": {"L*": 73, "a*": -1, "b*": -5, "C*": 5}, "sunlight_absorbed_by_an_opaque_piece_percent": 54, "daylight_through_a_10_nm_film_percent": 25, "width_of_hyperbolic_range_eV": 0.0, "absorption_of_a_small_sphere_in_water_um2_per_um3": {"400 to 700 nm": 8.8, "700 to 1350 nm": 4.3}, "mean_interband_ε2_from_800_to_2500_nm": 17}, "structure": {"cell": {"a": 6.95, "c": 9.82}, "sites": [["Sr", "2a", 0, 0, 0], ["Ru", "8i", 0.163, 0.163, 0.4171], ["Sn", "4c", 0, 0.5, 0], ["Sn", "8i", 0.1822, 0.1822, 0.7052]], "relaxed_in": "r²SCAN", "starting_structure": "a calculated one, made by putting other elements into a structure from the Materials Project or the Crystallography Open Database and relaxing it with the learned potential PET-OMat"}, "ground_state": {"method": "r²SCAN", "program": "dft", "energy_above_hull_meV_per_atom": 0, "magnetic_order": "none"}, "notes_on_the_results": {"notes": ["The free electrons' plasma energy is 1.17 eV (1.0 across c and 1.4 along c). The plasmon is given for light polarised along c, where the crystal conducts best. That polarisation's ε₁ first rises through zero at 0.76 eV, but with an ε₂ of 17 that is too damped to count as a plasmon. The lowest zero that is sharp, or has little loss, is the plasmon at 14.40 eV.", "Up to 8 eV, the mean ε₂ of the transitions between bands has local peaks of 20 at 1.5 eV and 22 at 2.7 eV. For light polarised along c, the ε₂ of the transitions between bands is already over 1 at 0.3 eV, the lowest energy that is looked at, so no onset is given. A clear window, in which it stays under 1 just above the plasmon, is looked for only where the plasmon lies under 5 eV.", "At 633 nm, depending on the polarisation, it reflects 45% across c and 38% along c, a contrast of 7 points.", "Between 0.5 and 5 eV, a small sphere of it in water absorbs with its most prominent peak at 0.75 eV, where its cross-section for each volume is 4.6 μm² per μm³ and ε is 3.9 + 13i for the polarisation that absorbs most. By 5 eV that cross-section has risen further, to 53. The sphere's plasmon needs ε₁ near −3.5 and a small ε₂.", "From 3.66 eV to 3.90 eV, ε₁ is negative for one polarisation and positive for another, and that is the widest of several such stretches. But to count as hyperbolic it has to be larger in size than ε₂ in both, and no such range is 0.05 eV wide. Within that stretch it comes nearest at 3.84 eV, where ε is −0.44 + 13i across c and 0.58 + 16i along c."]}, "run_times": {"this_property": ["r²SCAN single point with independent-particle optics (11 atoms, 7×7×7 k-mesh, 173 bands, k·p interpolation between the k-points): 2.9 min on 4 vCPUs (AMD EPYC)."]}}